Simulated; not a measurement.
{"material": "amorphous SiO₂/largely crystalline HfO₂ with an oxide layer of 75% Ba and 25% Nb", "family": "dipole layers between amorphous silica and largely crystalline hafnia", "design": {"dopant": "Nb", "codopant": "Ba", "share": 75}, "added_cations_1e14_per_cm2": {"Ba": 5.44, "Nb": 1.81}, "method": "Learned potentials made this structure. NEP89 quenched the two films, and PET-MAD relaxed them, and then, with every mass set to 25 u, melted the middle of the stack at 5000 K, held it at 3200 K for 4.5 ps, cooled it to 1400 K in 9 ps and then to 100 K, and relaxed it. r²SCAN at 500 eV (PAW, Γ point, dipole correction) then relaxed it for up to 12 steps, towards 0.12 eV/Å. Atoms tagged 0 stayed where the potentials put them, and those tagged 2 moved as one body. The undoped stacks' and crystalline oxides' values were calculated beforehand in the DFT code, with the same PAW files. A threshold shift is the vacuum step of a blank, which is the same stack with a layer of HfO₂, less this stack's.", "check_against_measurements": "This method missed its check: for six elements, differences between mean shifts were 0.32 V off, where 0.25 was allowed and predicting no change gives 0.44. That supports a large change's direction, and not its size. The other quantities are unchecked. No measured shift was compared for Ba. No measured shift was compared for Nb.", "limits": "There is no silicon channel, gate metal or fixed charge, and the layer was put at the interface by hand. The potentials have no explicit long-range electrostatics. PET-MAD's energies favour large dipoles more than r²SCAN's do, so it probably exaggerates differences between layers. The slab's free faces can set its gap. The melt's height is fixed by an assumed volume for each oxide, which the added thickness mostly repeats.", "note": "This is one small glass. Its step scatters from glass to glass by 0.6 to 1.2 V, depending on the layer, so only the mean of many is a prediction. A state's shares are as the DFT code divides it among the atoms, and another division would give other shares.", "zero_of_the_shifts": "The blank only adds HfO₂ to HfO₂, which should shift nothing, yet its vacuum step lies 0.26 ± 0.05 V from that of the stack with no layer, for an unknown cause. So the zero of these shifts is unsure by about that much, and those from the blank were mostly more negative than the measured ones.", "threshold_shift_of_all_cells_V": {"mean": -1.18, "standard_error": 0.075, "cells": 127, "mean_from_the_stack_with_no_layer": -0.92}, "r2SCAN": {"vacuum_step_hafnia_less_silica_eV": 0.221, "slab_gap_eV": 3.458, "highest_filled_state_shares": {"Si": 0.0, "O": 0.95, "Hf": 0.05, "Nb": 0.0, "Ba": 0.0}, "lowest_empty_state_shares": {"Si": 0.01, "O": 0.32, "Hf": 0.02, "Nb": 0.64, "Ba": 0.01}, "threshold_shift_V": -1.749, "largest_force_left_eV_per_angstrom": 0.114, "dopants": {"Ba": {"effective_coordination_number": 5.14, "oxygen_bond_angstrom": 2.699, "share_of_its_oxygens_on_Si": 0.72, "share_of_its_oxygens_on_Hf": 0.32}, "Nb": {"effective_coordination_number": 4.31, "oxygen_bond_angstrom": 1.908, "share_of_its_oxygens_on_Si": 0.4, "share_of_its_oxygens_on_Hf": 0.6}}, "Si_O_Si_bridges": 41, "oxygens_on_one_Si": 14, "O_O_bonds": 0}, "structure_from_the_learned_potentials": {"cell_angstrom": [10.5, 10.5, 30.0], "elements": "Si O O O O O O O O O Si O Si O O Si Si Si O O O O Si O O O O O Si O O Si O O O Si Si O O O O O O O O Si O Si O O Si Si Si O Si Si Si Si O O Si O O Si O O O Si O O Si O O O Hf Hf Hf O O Hf Hf O O O O Hf O O O Hf O O Hf O O O Hf O O Hf Hf Hf O Hf O O O O Hf O Hf O O O Hf Hf O O O O Hf O Hf O Hf O O O O Hf O O O O O O O Hf O O O O Hf Hf O O Nb Ba O Nb O O Ba O Ba O Ba O O O O Ba Ba", "tags": "1011111110001011000010010010010011111100010010001011111110001100110001112112111111112222111212121212212112212222211121222121221212221121112112221111111111111111111", "positions_angstrom": [[5.657, 5.518, 12.156], [1.604, 3.578, 8.737], [8.609, 1.636, 9.972], [0.379, 0.583, 10.116], [6.926, 8.626, 13.875], [8.307, 9.597, 9.813], [6.076, 3.971, 12.156], [4.571, 5.732, 10.934], [5.043, 9.656, 10.839], [5.848, 6.997, 9.1], [1.526, 3.075, 7.204], [8.261, 9.441, 5.473], [3.855, 4.997, 14.322], [1.726, 1.472, 7.139], [6.889, 6.571, 12.105], [1.03, 10.09, 15.682], [8.939, 3.014, 6.119], [4.393, 4.19, 7.146], [9.164, 0.213, 7.596], [5.529, 4.785, 6.088], [3.825, 1.439, 12.765], [5.599, 0.946, 6.302], [9.341, 0.075, 5.979], [3.855, 0.824, 18.827], [7.541, 5.536, 7.658], [2.897, 3.779, 6.541], [3.216, 4.0, 13.238], [0.413, 10.182, 5.717], [8.28, 0.438, 8.917], [5.139, 0.811, 15.21], [4.138, 5.215, 8.379], [7.196, 8.347, 6.105], [10.479, 3.176, 10.776], [8.921, 8.202, 12.007], [10.482, 0.574, 14.874], [10.334, 1.876, 13.922], [1.126, 9.729, 9.566], [2.671, 5.796, 14.992], [1.435, 9.415, 7.957], [3.192, 10.084, 6.068], [8.231, 4.339, 5.416], [9.575, 1.425, 12.487], [5.116, 2.912, 7.842], [6.744, 0.899, 8.632], [8.522, 6.957, 9.736], [7.1, 5.345, 6.098], [7.702, 2.66, 7.143], [7.386, 6.855, 8.601], [2.591, 9.913, 10.207], [7.171, 6.848, 5.418], [9.944, 1.682, 10.895], [4.433, 6.375, 9.475], [2.717, 2.577, 12.687], [4.896, 4.069, 15.2], [4.024, 9.285, 9.688], [7.809, 7.536, 13.09], [9.105, 8.32, 10.415], [1.708, 10.411, 6.7], [7.702, 8.119, 7.635], [9.097, 1.572, 5.328], [5.606, 4.117, 16.701], [1.411, 5.355, 10.897], [4.488, 10.1, 8.298], [6.295, 1.896, 7.44], [0.202, 8.504, 10.11], [1.297, 2.348, 13.439], [5.653, 8.899, 6.123], [4.717, 10.113, 6.688], [10.487, 3.394, 6.63], [2.508, 2.869, 11.062], [1.387, 3.892, 10.346], [3.546, 7.726, 9.4], [4.654, 5.936, 24.672], [1.06, 5.976, 20.98], [5.077, 5.902, 19.351], [6.092, 9.439, 23.146], [10.379, 2.36, 19.252], [4.733, 9.529, 17.173], [1.193, 7.571, 18.972], [7.786, 0.654, 20.509], [2.496, 7.671, 20.558], [3.641, 9.484, 20.683], [6.388, 2.448, 21.041], [6.378, 5.949, 20.977], [2.212, 5.938, 24.621], [0.842, 2.438, 23.14], [9.904, 9.438, 24.672], [4.978, 0.689, 22.854], [3.598, 5.95, 20.844], [5.079, 2.479, 19.446], [0.259, 9.443, 16.981], [10.227, 7.688, 22.858], [5.131, 9.406, 19.297], [4.979, 7.687, 22.859], [6.372, 4.131, 19.095], [10.228, 4.189, 22.856], [10.387, 9.481, 19.15], [2.212, 2.439, 24.614], [10.009, 5.595, 16.832], [8.758, 4.187, 24.249], [6.095, 2.438, 23.151], [7.742, 4.16, 20.532], [9.904, 5.938, 24.672], [7.784, 7.704, 20.486], [6.441, 7.75, 18.971], [4.978, 4.187, 22.858], [2.254, 0.686, 22.658], [8.988, 4.133, 18.691], [0.843, 5.939, 23.146], [2.212, 9.442, 24.619], [3.506, 4.186, 24.246], [7.463, 2.441, 24.628], [7.506, 4.184, 22.665], [2.373, 0.51, 16.187], [2.454, 4.201, 20.564], [10.355, 5.941, 19.225], [7.506, 0.693, 22.665], [8.912, 9.407, 20.683], [7.505, 7.688, 22.664], [4.653, 9.437, 24.67], [3.506, 0.686, 24.244], [8.894, 2.462, 20.676], [6.092, 5.937, 23.148], [3.613, 2.396, 20.852], [3.507, 7.686, 24.248], [7.463, 9.441, 24.619], [6.385, 9.394, 20.994], [2.256, 4.19, 22.66], [1.099, 9.409, 20.917], [8.757, 7.687, 24.248], [9.906, 2.437, 24.669], [10.227, 0.687, 22.854], [9.168, 7.704, 18.82], [1.033, 4.218, 19.1], [4.653, 2.435, 24.673], [1.096, 2.42, 20.985], [1.154, 0.712, 19.044], [2.484, 0.7, 20.538], [7.463, 5.939, 24.621], [9.151, 0.648, 18.928], [8.896, 5.892, 20.625], [2.255, 7.688, 22.664], [0.843, 9.438, 23.144], [8.758, 0.688, 24.249], [6.332, 0.676, 19.114], [4.814, 6.031, 13.483], [9.224, 3.941, 16.675], [5.005, 1.985, 10.566], [5.226, 5.58, 17.259], [4.165, 0.748, 16.728], [7.236, 3.904, 16.356], [8.752, 6.73, 14.127], [8.135, 7.932, 16.33], [3.924, 7.63, 19.02], [2.642, 7.475, 16.779], [1.681, 8.935, 14.764], [0.728, 6.415, 13.122], [9.432, 3.028, 14.672], [3.876, 4.193, 19.131], [10.339, 2.604, 17.156], [5.038, 2.638, 17.276], [6.797, 2.474, 14.04], [4.459, 9.366, 13.344]]}, "structure_after_r2SCAN": {"cell_angstrom": [10.5, 10.5, 30.0], "elements": "Si O O O O O O O O O Si O Si O O Si Si Si O O O O Si O O O O O Si O O Si O O O Si Si O O O O O O O O Si O Si O O Si Si Si O Si Si Si Si O O Si O O Si O O O Si O O Si O O O Hf Hf Hf O O Hf Hf O O O O Hf O O O Hf O O Hf O O O Hf O O Hf Hf Hf O Hf O O O O Hf O Hf O O O Hf Hf O O O O Hf O Hf O Hf O O O O Hf O O O O O O O Hf O O O O Hf Hf O O Nb Ba O Nb O O Ba O Ba O Ba O O O O Ba Ba", "tags": "1011111110001011000010010010010011111100010010001011111110001100110001112112111111112222111212121212212112212222211121222121221212221121112112221111111111111111111", "positions_angstrom": [[5.783, 5.302, 12.079], [1.604, 3.578, 8.737], [8.659, 1.65, 9.933], [0.446, 0.603, 9.983], [6.949, 8.247, 13.886], [8.335, 9.61, 9.839], [6.214, 3.762, 11.988], [4.647, 5.626, 10.922], [5.123, 9.553, 10.784], [5.848, 6.997, 9.1], [1.526, 3.075, 7.204], [8.261, 9.441, 5.473], [4.053, 4.633, 14.243], [1.726, 1.472, 7.139], [6.994, 6.366, 11.965], [1.277, 9.66, 15.43], [8.939, 3.014, 6.119], [4.393, 4.19, 7.146], [9.164, 0.213, 7.596], [5.529, 4.785, 6.088], [3.852, 1.134, 12.645], [5.599, 0.946, 6.302], [9.341, 0.075, 5.979], [4.062, 0.35, 18.586], [7.541, 5.536, 7.658], [2.897, 3.779, 6.541], [3.457, 3.713, 13.069], [0.413, 10.182, 5.717], [8.28, 0.438, 8.917], [5.429, 0.441, 15.008], [4.138, 5.215, 8.379], [7.196, 8.347, 6.105], [10.534, 3.148, 10.819], [8.929, 8.114, 12.005], [10.752, 0.187, 14.649], [10.508, 1.539, 13.81], [1.162, 9.705, 9.56], [2.843, 5.349, 14.956], [1.435, 9.415, 7.957], [3.192, 10.084, 6.068], [8.231, 4.339, 5.416], [9.713, 1.185, 12.376], [5.116, 2.912, 7.842], [6.744, 0.899, 8.632], [8.555, 6.967, 9.695], [7.1, 5.345, 6.098], [7.702, 2.66, 7.143], [7.386, 6.855, 8.601], [2.625, 9.851, 10.212], [7.171, 6.848, 5.418], [10.016, 1.64, 10.826], [4.457, 6.328, 9.502], [2.812, 2.329, 12.588], [5.101, 3.658, 15.055], [4.051, 9.226, 9.677], [7.886, 7.278, 13.022], [9.126, 8.308, 10.426], [1.708, 10.411, 6.7], [7.702, 8.119, 7.635], [9.097, 1.572, 5.328], [5.855, 3.684, 16.541], [1.616, 5.243, 10.942], [4.488, 10.1, 8.298], [6.295, 1.896, 7.44], [0.22, 8.511, 10.124], [1.417, 2.181, 13.383], [5.653, 8.899, 6.123], [4.717, 10.113, 6.688], [10.487, 3.394, 6.63], [2.54, 2.661, 10.977], [1.474, 3.8, 10.363], [3.548, 7.667, 9.428], [4.868, 5.452, 24.436], [1.276, 5.506, 20.734], [5.275, 5.435, 19.165], [6.307, 8.955, 22.909], [10.596, 1.862, 19.026], [5.031, 9.075, 16.931], [1.394, 7.092, 18.731], [8.001, 0.177, 20.273], [2.69, 7.2, 20.331], [3.853, 9.019, 20.467], [6.605, 1.966, 20.799], [6.596, 5.466, 20.748], [2.426, 5.454, 24.384], [1.056, 1.954, 22.904], [10.119, 8.953, 24.435], [5.192, 0.204, 22.618], [3.808, 5.478, 20.631], [5.284, 2.008, 19.232], [0.594, 9.014, 16.755], [10.441, 7.204, 22.621], [5.34, 8.94, 19.097], [5.193, 7.202, 22.622], [6.568, 3.663, 18.866], [10.442, 3.704, 22.62], [10.59, 8.996, 18.89], [2.426, 1.954, 24.377], [10.263, 5.124, 16.654], [8.972, 3.702, 24.012], [6.31, 1.953, 22.914], [7.957, 3.675, 20.304], [10.119, 5.453, 24.435], [8.012, 7.222, 20.265], [6.632, 7.266, 18.769], [5.192, 3.702, 22.621], [2.468, 0.201, 22.422], [9.165, 3.633, 18.473], [1.057, 5.454, 22.909], [2.426, 8.957, 24.382], [3.72, 3.701, 24.01], [7.677, 1.956, 24.391], [7.72, 3.699, 22.428], [2.689, 0.005, 15.881], [2.652, 3.727, 20.329], [10.566, 5.473, 18.974], [7.72, 0.209, 22.428], [9.128, 8.926, 20.446], [7.719, 7.203, 22.428], [4.867, 8.952, 24.433], [3.72, 0.202, 24.007], [9.11, 1.976, 20.453], [6.306, 5.452, 22.911], [3.823, 1.924, 20.622], [3.721, 7.202, 24.011], [7.677, 8.957, 24.382], [6.6, 8.92, 20.755], [2.47, 3.705, 22.423], [1.309, 8.922, 20.668], [8.971, 7.203, 24.011], [10.12, 1.952, 24.432], [10.441, 0.203, 22.617], [9.35, 7.226, 18.57], [1.221, 3.734, 18.884], [4.868, 1.951, 24.436], [1.313, 1.936, 20.748], [1.365, 0.228, 18.814], [2.689, 0.225, 20.31], [7.677, 5.454, 24.384], [9.353, 0.165, 18.69], [9.112, 5.408, 20.378], [2.469, 7.203, 22.427], [1.057, 8.954, 22.908], [8.972, 0.203, 24.012], [6.538, 0.202, 18.877], [5.016, 5.726, 13.48], [9.464, 3.479, 16.509], [5.061, 1.856, 10.544], [5.528, 5.186, 17.059], [4.45, 0.305, 16.517], [7.462, 3.502, 16.148], [8.83, 6.382, 13.973], [7.768, 7.158, 16.276], [4.126, 7.169, 18.807], [2.848, 7.15, 16.592], [1.854, 8.511, 14.443], [0.83, 6.199, 13.208], [9.569, 2.632, 14.571], [4.072, 3.733, 18.891], [10.589, 2.129, 16.948], [5.285, 2.196, 17.078], [7.018, 2.159, 13.817], [4.524, 9.089, 13.258]]}, "run_times": ["melt and quench of 2 cells with the learned potential PET-MAD, 64 runs (163 atoms): 2,901 to 10,385 s each on 4 vCPUs (AMD EPYC, Intel Xeon).", "r²SCAN relaxation, 127 runs (163 atoms): 127 to 1,508 s each on 16 vCPUs (AMD EPYC, Intel Xeon).", "HSE06 single point, 4 runs (163 atoms): 476 to 915 s each on 16 vCPUs (AMD EPYC, Intel Xeon)."]}